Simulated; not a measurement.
{"formula": "Sr8PtSi2O14", "space_group": "C2", "property": "relaxed structure and formation energy", "method": {"name": "r²SCAN", "program": "dft", "known_error": "On oxides and halides in our tests, it missed measured formation enthalpies by 0.07 eV per atom and volumes by 1% on average. Its competing phases and elements may have used any of our builds. Put on one zero, their energies agreed within 0.13 meV per atom in nine of ten, but about one magnetic run in fifty ended in another state."}, "notes": ["A learned potential took the relaxation's first steps, and DFT finished it. No distortion of lower symmetry was looked for, except any that an order of spins or orbitals brings, so the crystal may be unstable against one.", "The values with spin–orbit coupling rest on a further run, with no atom moved. All the others leave it out.", "The hull is built from a list of measured and predicted phases of these elements, in the same method. Most of those were relaxed by a learned potential and then loosely by DFT, which in a few left the potential's cell as it was.", "In our tests the cohesive energies of 22 transition metals missed by 0.4 eV per atom on average, and a compound carries its elements' errors in proportion.", "A label such as Sr1 counts that element's sites, in the structure's order.", "The formation energy is relative to fcc Sr (ferromagnetic in r²SCAN, unlike the real metal; the moments lower that metal by about 8 meV per Sr atom), fcc Pt, diamond Si and O₂ molecules.", "Our list of phases has no other structure of this formula, so none was compared.", "In our tests on compounds of Rh, Ir, Pd, Pt or Au with oxygen or a halogen, the gap in r²SCAN was typically 30 to 50% narrower than HSE06's, which may itself be too wide."], "values": {"formation_energy_eV_per_atom": -2.938, "energy_above_hull_meV_per_atom": 3, "cohesive_energy_eV_per_atom": 5.7, "band_gap_eV": 2.72, "gap_is_direct": false, "least_direct_gap_eV": 2.76, "density_g_per_cm3": 5.35, "volume_Å3_per_atom": 14.59, "magnetic_order": "none", "formation_energy_with_spin_orbit_eV_per_atom": -2.941, "band_gap_with_spin_orbit_eV": 2.62, "least_direct_gap_with_spin_orbit_eV": 2.67, "dimensions_of_bonding": 3, "is_polar": true, "nearest_neighbours_Å": {"Si–O": 1.63, "Pt–O": 2.02, "Sr–O": 2.41}, "neighbours": {"Sr1": "9 O at 2.57 to 2.92 Å", "Sr2": "8 O (6 at 2.43 to 2.71 and 2 at 3.11 to 3.15 Å) and 1 Pt at 3.15 Å", "Sr3": "8 O at 2.43 to 3.06 Å and 1 Si at 3.06 Å [1 more O at 3.21 Å]", "Sr4": "7 O (6 at 2.41 to 2.62 and 1 at 3.00 Å) [1 more O at 3.28 Å]", "Pt": "6 O (2 at 2.02, 2 at 2.03 and 2 at 2.09 Å) [PtO₆ octahedron, angles 85 to 95°]", "Si": "4 O (3 at 1.63 and 1 at 1.64 Å) [SiO₄ tetrahedron]", "O1, O2 and O3": "1 Pt at 2.02 to 2.09 Å and 5 Sr at 2.41 to 2.92 Å", "O4 and O5": "1 Si at 1.63 Å and 5 Sr at 2.53 to 3.15 Å", "O6": "1 Si at 1.63 Å and 3 Sr (1 at 2.49, 1 at 2.51 and 1 at 2.69 Å)", "O7": "1 Si at 1.64 Å and 4 Sr (3 at 2.47 to 2.72 and 1 at 3.11 Å)"}, "shortest_distances_of_other_pairs_Å": {"Sr–Sr": 3.26}, "lowest_mixture_of_other_formulas": [{"formula": "Sr2SiO4", "space_group": "P2_1/c", "share_of_atoms": 0.56, "formation_energy_eV_per_atom": -3.296, "structure_is_from": "the Materials Project"}, {"formula": "Sr4PtO6", "space_group": "R-3c", "share_of_atoms": 0.44, "formation_energy_eV_per_atom": -2.488, "structure_is_from": "the Materials Project"}], "energy_above_that_mixture_meV_per_atom": 3}, "structure": {"cell": {"a": 18.93, "b": 5.729, "c": 7.183, "beta": 110.54}, "sites": [["Sr", "4c", 0.0225, 0, 0.8007], ["Sr", "4c", 0.0924, 0.4808, 0.4596], ["Sr", "4c", 0.167, 0.5014, 0.9956], ["Sr", "4c", 0.1852, 0.9958, 0.292], ["Pt", "2a", 0, 0.5003, 0], ["Si", "4c", 0.1712, 0.9787, 0.7063], ["O", "4c", 0.0383, 0.5033, 0.7598], ["O", "4c", 0.0802, 0.261, 0.1414], ["O", "4c", 0.0799, 0.7381, 0.1406], ["O", "4c", 0.0874, 0.0205, 0.541], ["O", "4c", 0.1737, 0.0283, 0.9315], ["O", "4c", 0.1974, 0.7086, 0.6965], ["O", "4c", 0.2302, 0.1551, 0.6565]], "relaxed_in": "r²SCAN", "before_relaxation": {"source": "a calculated one from the Materials Project", "space_group": "C2", "cell": {"a": 19.112, "b": 5.799, "c": 7.276, "beta": 110.65}, "sites": [["Sr", "4c", 0.0221, 0, 0.7989], ["Sr", "4c", 0.0924, 0.4804, 0.4574], ["Sr", "4c", 0.1658, 0.4992, 0.9948], ["Sr", "4c", 0.1861, 0.9955, 0.2887], ["Pt", "2a", 0, 0.501, 0], ["Si", "4c", 0.1714, 0.9783, 0.7055], ["O", "4c", 0.0377, 0.505, 0.7587], ["O", "4c", 0.0805, 0.2609, 0.1423], ["O", "4c", 0.0801, 0.7397, 0.1403], ["O", "4c", 0.0876, 0.0228, 0.5402], ["O", "4c", 0.1736, 0.0366, 0.9287], ["O", "4c", 0.1959, 0.7054, 0.7005], ["O", "4c", 0.232, 0.1465, 0.6539]]}}, "notes_on_the_results": {"notes": ["Through its 7 to 9 O, each Sr shares faces with 3 to 7 Sr and 0 to 2 Pt, edges with 3 to 7 Sr and 1 to 2 Si, and corners with 4 to 8 Sr, 0 to 2 Pt and 0 to 3 Si. Through its 6 O, Pt shares faces with 8 Sr, and corners with 6 Sr. Through its 4 O, Si shares edges with 6 Sr, and corners with 5 Sr.", "The relaxed crystal is itself among the listed phases, one from the Materials Project, and the Materials Project or the COD lists a sample in its space group.", "No moments survive from a start with parallel spins.", "The band gap is indirect, from a point near k = (0, 0.5, 0.17) to the zone-boundary point k = (1, 0, 0). The least direct gap lies at the zone-boundary point k = (0.5, 0.5, 0). Here k is in the reciprocal axes of the conventional cell."]}, "run_times": {"relaxation_and_ground_state": ["The learned potential PET-MAD, first guess at the structure, which DFT may not use (25 atoms): 15 s on 4 vCPUs (AMD EPYC).", "r²SCAN single point, 2 runs (25 atoms): 28 s (20 k-points) and 54 s (24 k-points, spin-polarised) on 4 vCPUs (AMD EPYC).", "r²SCAN single point (25 atoms, 120 k-points): 20 s on 16 vCPUs (AMD EPYC).", "r²SCAN relaxation (25 atoms, 24 k-points, 6 steps): 15 s on 16 vCPUs (AMD EPYC).", "r²SCAN single point with band energies, 2 runs (25 atoms, 24 k-points): 13 s (bands at 31 k-points) and 19 s (bands at 63 k-points) on 16 vCPUs (AMD EPYC).", "r²SCAN+SOC single point with band energies (25 atoms, 20 k-points, bands at 12 k-points): 44 s on 16 vCPUs (AMD EPYC).", "Together these used 36 vCPU-minutes."]}}